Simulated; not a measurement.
{"formula": "SrV3O9", "space_group": "C222_1", "property": "refractive index and optical absorption", "method": {"name": "r²SCAN by independent particles, moved to HSE06's gap, without excitons, local fields, phonons or spin–orbit coupling", "program": "dft", "known_error": "We have no test on magnets, and in our tests on 54 other crystals with direct gaps over 1.2 eV, it missed the refractive index measured below the gap by 3% on average."}, "notes": ["In a magnet one shift for all transitions is crude, and those within an ion's own shell, which colour many such crystals, are missing.", "The onsets share the error of HSE06's gap. We have no test on such magnets, and in our tests on 44 magnetic insulators of 3d metals HSE06 missed the measured gap by 0.7 eV on average.", "Coordinates of k are in the reciprocal axes of the conventional cell.", "The remaining notes are on the crystal's structure and ground state.", "Where the moments lie on non-metals, the gap in r²SCAN can be far narrower than a hybrid functional's.", "r²SCAN can choose the wrong magnetic order, or give one to a crystal that really has none."], "caution": "The crystal's structure or ground state is in some doubt; see the notes after the results.", "values": {"refractive_index_at_long_wavelengths": 2.17, "electronic_permittivity": 4.8, "refractive_index_at_589_nm": 1.51, "refractive_index_at_589_nm_by_polarisation": {"along a": 2.01, "along b": 0.62, "along c": 1.9}, "birefringence_at_long_wavelengths": 0.717, "birefringence_at_589_nm": 1.392, "abbe_number": null, "onset_of_direct_absorption_at_1_per_μm_eV": 1.62, "onset_above_band_gap_eV": 0.07, "onset_of_direct_absorption_at_10_per_μm_eV": 1.67, "direct_absorption_at_589_nm_per_μm": 19, "efficiency_of_an_ideal_solar_cell_0.5_μm_thick_by_direct_absorption_percent": 27.0}, "structure": {"cell": {"a": 9.508, "b": 11.729, "c": 7.911}, "sites": [["Sr", "4a", 0.1048, 0, 0], ["V", "4a", 0.7609, 0, 0], ["V", "8c", 0.0112, 0.3369, 0.4631], ["O", "4b", 0, 0.3779, 0.25], ["O", "8c", 0.0183, 0.1993, 0.4808], ["O", "8c", 0.1467, 0.384, 0.9466], ["O", "8c", 0.138, 0.0216, 0.6659], ["O", "8c", 0.158, 0.3995, 0.5458]], "relaxed_in": "r²SCAN", "starting_structure": "a calculated one from the Alexandria database"}, "ground_state": {"method": "r²SCAN", "program": "dft", "energy_above_hull_meV_per_atom": 126, "magnetic_order": "ferromagnetic", "kind_of_order_is_decided_in_this_method": false}, "notes_on_the_results": {"notes": ["Every transition is moved up by 0.75 eV, which makes the least direct gap 1.56 eV, as in HSE06. That is also its band gap, to within 0.02 eV.", "The transition across r²SCAN's least direct gap, at a point near k = (0, 0.7, 0), is forbidden or nearly so: its Kane energy 2|p|²/m is under 0.01 eV. No transition at that point up to 3.0 eV higher has a mean Kane energy of 1 eV.", "Some polarisation reaches 1 per μm at 1.60 eV, and at 1.78 eV all of them do, a spread of 0.17 eV. By axis, it is first reached at 1.68 eV along a, 1.60 eV along b and 1.78 eV along c.", "Up to 9 eV, the mean ε₂, smoothed, has peaks of 8.9 at 1.8 eV, 0.29 at 3.5 eV, 4.8 at 5.2 eV and 4.4 at 8.4 eV.", "Light of 589 nm lies above the direct gap, so the index there is the real part of a complex one, which we haven't tested and which can change fast with the wavelength. The mean index doesn't rise from 656 nm to 486, where it is 2.01 and 1.58, so it has no Abbe number.", "The mean indices, the absorption, its onsets and the efficiency are from n and k averaged over the three principal polarisations, whose permittivities are the eigenvalues of the complex tensor. The electronic permittivity is the mean of those eigenvalues in the static limit, and so needn't be the mean index squared. At 589 nm the three polarisations have indices of 0.62, 1.90 and 2.01, and coefficients 4πk/λ of 52, 1.0 and 3.0 per μm. Where the polarisations differ much, a real film or powder can be far from their mean, depending on its grains' size and orientation. For the first polarisation, ε₁ is negative, and a flat face would reflect 71% of the light, so the coefficient says how fast light dies away inside the crystal, and not how much of a beam is absorbed. Strong transitions at lower photon energies push at least one polarisation's ε₁ near or below zero there. Local fields and those transitions' lifetimes would move and weaken that resonance, so the values at this wavelength are only rough.", "Sunlight (AM1.5G) offers 27.4 mA/cm² above the band gap of 1.55 eV, of which a film 500 nm thick on a mirror, with no reflection at its front, absorbs 23.6. With only the radiative loss of a perfect absorber with that gap, a film's efficiency would be 27.0%.", "The remaining notes are on the crystal's structure and ground state.", "The crystal's relaxation moved far from the starting structure.", "The magnetic order is undecided, since the lowest states are too close to rank with confidence.", "The gap depends on the order: in r²SCAN and on the same k-points, another state, with opposed spins and no net moment, has a gap that is 0.11 eV wider."]}, "run_times": {"this_property": ["HSE06 single point with band energies (26 atoms, 3×3×3 k-mesh, bands at 7 k-points, spin-polarised): 2.4 min on 16 vCPUs (AMD EPYC).", "r²SCAN single point with independent-particle optics, 2 runs (26 atoms, 96 k-points, spin-polarised): 95 s (1 k-point for the optics, 75 empty bands) and 15 min (129 empty bands) on 16 vCPUs (AMD EPYC).", "Together these used 5.2 vCPU-hours."]}}